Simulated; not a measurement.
{"formula": "CoPdAs6", "space_group": "C2/m", "property": "relaxed structure and formation energy", "method": {"name": "r²SCAN", "program": "dft", "known_error": "On magnetic metals in our tests, it missed measured formation enthalpies by 0.08 eV per atom and volumes by 2% on average. Its competing phases and elements may have used any of our builds. Put on one zero, their energies agreed within 0.13 meV per atom in nine of ten, but about one magnetic run in fifty ended in another state."}, "notes": ["A learned potential took the relaxation's first steps, and DFT finished it. No distortion of lower symmetry was looked for, except any that an order of spins or orbitals brings, so the crystal may be unstable against one.", "The hull is built from a list of measured and predicted phases of these elements, in the same method. Most of those were relaxed by a learned potential and then loosely by DFT, which in a few left the potential's cell as it was.", "In our tests the cohesive energies of 22 transition metals missed by 0.4 eV per atom on average, and a compound carries its elements' errors in proportion.", "The states at the Fermi level are averaged over about 0.1 eV.", "A label such as As1 counts that element's sites, in the structure's order.", "Our list of phases has no other structure of this formula, so none was compared.", "r²SCAN puts the magnetic metals Cr, Fe and Co too low in energy beside many of their compounds, so one that has been made can seem unstable, most of all where that element is among its competing phases. In our tests, the formation energies of CoSb, Co₂P, Zr₂Co, HfCo₂, FeGe, FeSi and Cr₃Si lay about 0.1 to 0.2 eV per atom above measured ones, but those of Pt's alloys with Cr or Fe (CrPt₃, FePt, FePt₃ and Fe₃Pt) lay about as far below."], "caution": "Some of these results are doubtful; see the notes after them.", "values": {"formation_energy_eV_per_atom": -0.223, "energy_above_hull_meV_per_atom": 49, "cohesive_energy_eV_per_atom": 3.48, "band_gap_eV": 0.0, "states_at_fermi_level_per_eV_per_atom": 0.39, "unenhanced_sommerfeld_coefficient_mJ_per_K2_per_mol_of_atoms": 0.91, "density_g_per_cm3": 6.79, "volume_Å3_per_atom": 18.8, "magnetic_order": "ferromagnetic", "kind_of_order_is_decided_in_this_method": false, "net_moment_μB_per_formula_unit": 0.38, "dimensions_of_bonding": 3, "is_polar": false, "nearest_neighbours_Å": {"Co–As": 2.34, "Pd–As": 2.47}, "neighbours": {"Co": "6 As (2 at 2.34, 2 at 2.36 and 2 at 2.38 Å) [CoAs₆ octahedron, angles 83 to 97°]", "Pd": "6 As (2 at 2.47, 2 at 2.51 and 2 at 2.52 Å) [PdAs₆ octahedron, angles 81 to 99°]", "As1": "2 Pd at 2.47 Å and 2 As at 2.49 and 2.56 Å", "As2": "2 Co at 2.38 Å and 2 As at 2.49 and 2.56 Å", "As3": "1 Co at 2.36 Å, 2 As at 2.50 and 2.55 Å and 1 Pd at 2.51 Å", "As4": "1 Co at 2.34 Å, 2 As at 2.48 and 2.56 Å and 1 Pd at 2.52 Å"}, "lowest_mixture_of_other_formulas": [{"formula": "CoAs3", "space_group": "Im-3", "share_of_atoms": 0.5, "formation_energy_eV_per_atom": -0.285, "structure_is_from": "the Materials Project"}, {"formula": "PdAs2", "space_group": "Pa-3", "share_of_atoms": 0.375, "formation_energy_eV_per_atom": -0.345, "structure_is_from": "the Materials Project"}, {"formula": "As", "share_of_atoms": 0.125}], "energy_above_that_mixture_meV_per_atom": 49}, "structure": {"cell": {"a": 11.855, "b": 8.42, "c": 8.451, "beta": 134.5}, "sites": [["Co", "4e", 0.25, 0.25, 0], ["Pd", "4f", 0.25, 0.25, 0.5], ["As", "4i", 0.1436, 0, 0.2861], ["As", "4i", 0.1509, 0, 0.9902], ["As", "8j", 0.0119, 0.3484, 0.6592], ["As", "8j", 0.1513, 0.3525, 0.1408]], "relaxed_in": "r²SCAN", "before_relaxation": {"source": "a calculated one from the Alexandria database", "space_group": "C2/m", "cell": {"a": 11.956, "b": 8.491, "c": 8.525, "beta": 134.5}, "sites": [["Co", "4e", 0.25, 0.25, 0], ["Pd", "4f", 0.25, 0.25, 0.5], ["As", "4i", 0.1444, 0, 0.2856], ["As", "4i", 0.1522, 0, 0.9903], ["As", "8j", 0.0122, 0.348, 0.6608], ["As", "8j", 0.1514, 0.351, 0.1408]]}}, "notes_on_the_results": {"notes": ["Through its 6 As, Co shares corners with 2 Co (Co–As–Co 124°) and 4 Pd. Through its 6 As, Pd shares corners with 4 Co and 2 Pd (Pd–As–Pd 117°).", "The formation energy is relative to ferromagnetic fcc Co (lower in r²SCAN than its usual form), fcc Pd (ferromagnetic in r²SCAN, unlike the real metal; the moments lower that metal by about 10 meV per Pd atom) and black As (not its usual form).", "The magnetic order is undecided, since the lowest states are too close to rank with confidence. DFT often gives a metal weak moments that the real one lacks, so this one's may not be real."]}, "run_times": {"relaxation_and_ground_state": ["The learned potential PET-OMat, first guess at the structure, which DFT may not use (16 atoms): 11 s on 4 vCPUs (AMD EPYC).", "r²SCAN single point, 3 runs (16 atoms): from 40 s (105 k-points, light settings) to 59 s (32 k-points, spin-polarised) on 4 vCPUs (Intel Xeon), summing to 2.4 min.", "r²SCAN single point, 12 runs: from 6 s (16 atoms, 126 k-points, light settings) to 1.8 min (16 atoms, 105 k-points, spin-polarised, light settings) on 16 vCPUs, summing to 8.1 min.", "r²SCAN relaxation, 2 runs (16 atoms, 5×5×5 k-mesh, spin-polarised, 7 steps): 48 s to 3.8 min each on 16 vCPUs.", "r²SCAN single point (32 atoms, 63 k-points, spin-polarised, light settings): 43 s on 16 vCPUs (AMD EPYC).", "r²SCAN single point with band energies (16 atoms, 288 k-points, bands at 244 k-points, spin-polarised): 77 s on 16 vCPUs (AMD EPYC).", "Together these used 4.1 vCPU-hours."]}}